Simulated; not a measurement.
{"formula": "Cs5USe5", "space_group": "C2/m", "property": "band gap", "method": {"name": "HSE06, without phonons or spin–orbit coupling", "program": "dft", "known_error": "We have no test on such magnets, and in our tests on four magnetic dioxides of actinides HSE06 missed the measured gap by 0.3 eV on average."}, "notes": ["Whether the gap is direct is judged in the zone of the magnetic cell, which is twice as large as the crystal's primitive cell and folds its bands.", "Spin–orbit coupling, which is left out, splits a partly filled f shell, and may change this gap markedly.", "The remaining notes are on the crystal's structure and ground state.", "A partly filled 5f shell has several states in r²SCAN, and a calculation can end in one that is up to 0.1 eV per atom above the lowest, with another gap and another ranking of the magnetic orders.", "The ground state's moments on uranium are the spins alone, without the orbital moments that spin–orbit coupling brings. The real moments on uranium, and their order, may be quite different, or they may vanish.", "r²SCAN puts the filled 5f levels of uranium too high and the empty ones too low, so the real gap may be much wider than r²SCAN's.", "r²SCAN+rVV10 can choose the wrong magnetic order, or give one to a crystal that really has none."], "caution": "The crystal's structure or ground state is in some doubt; see the notes after the results.", "values": {"band_gap_eV": 1.79, "gap_type": "indirect, but nearly direct", "least_direct_gap_eV": 1.81, "band_gap_with_spin_orbit_eV": null}, "structure": {"cell": {"a": 17.779, "b": 5.902, "c": 9.199, "beta": 116.74}, "sites": [["Cs", "2a", 0, 0, 0], ["Cs", "4i", 0.2913, 0, 0.2428], ["Cs", "4i", 0.3433, 0, 0.7364], ["U", "2c", 0, 0, 0.5], ["Se", "2d", 0, 0.5, 0.5], ["Se", "4i", 0.1332, 0, 0.4217], ["Se", "4i", 0.1239, 0, 0.8172]], "relaxed_in": "r²SCAN+rVV10", "starting_structure": "a calculated one from the Alexandria database"}, "ground_state": {"method": "r²SCAN+rVV10", "program": "dft", "energy_above_hull_meV_per_atom": 65, "band_gap_eV": 1.12, "band_gap_with_spin_orbit_eV": 0.97, "magnetic_order": "antiferromagnetic"}, "notes_on_the_results": {"notes": ["HSE06 with spin–orbit coupling isn't set up here for magnets. The change that the coupling makes in r²SCAN+rVV10 would leave a gap of 1.64 eV, but what it does to this partly filled shell there needn't hold in HSE06.", "The remaining notes are on the crystal's structure and ground state.", "The crystal's relaxation moved far from the starting structure.", "The ground state's band edges weren't searched for again with spin–orbit coupling, so its gap with that may be too wide."]}, "run_times": {"this_property": ["HSE06 single point with band energies, 2 runs (22 atoms, 8 k-points, bands at 6 k-points, spin-polarised): 19 to 20 min each on 32 vCPUs (Intel Xeon).", "PBEsol+U single point, 2 runs (22 atoms, 8 k-points, spin-polarised): 93 s to 2.8 min each on 4 vCPUs (Intel Xeon).", "PBEsol+U search for the lowest filling of the orbitals (22 atoms, 8 k-points, spin-polarised, light settings): 1.9 min on 16 vCPUs (Intel Xeon).", "Together these used 21 vCPU-hours."]}}